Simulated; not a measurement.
{"series": "Exchange of X in W(O)X4 with NH3, in the gas", "what_changes": "the ligand X", "about": "These values are gathered from the members' own records, and the series may have further members that aren't given here. A pair of members is compared in the methods that have both. The methods disagree on it if two put it in opposite orders, each by more than any stated margin, and it's otherwise too close to tell if one is within that margin. Signs are counted likewise. A percentage is null where the mean size is within the margin. Agreement between methods doesn't show that they're right.", "quantities": [{"quantity": "the reaction's enthalpy at 298 K, in kJ/mol", "methods_and_checks": ["Single points, in Gaussian bases, on PBE0-D3(BJ) structures, with shared vibrational and spin–orbit terms. CCSD(T) is in a triple-zeta basis, with MP2's correction to quadruple zeta. A member may never have been made. The check that follows covers only the members that are marked as within it. On 30 measured exchange enthalpies (nearly all the mean, per ligand, of replacing all of a centre's halides, methyls or hydrides with HF or water), ωB97M-V is off by a mean of 5 kJ/mol (11%), and passes the marks that were set beforehand."], "members": [{"member": "WOF4 (X = F)", "ωB97M-V": 54.6, "PBE0-D3(BJ)": 51.6, "r²SCAN-D4": 63.3, "ωB97M(2)": 53.9, "CCSD(T)": 51.8}, {"member": "WOCl4 (X = Cl)", "ωB97M-V": 20.3, "PBE0-D3(BJ)": 25.8, "r²SCAN-D4": 29.0, "ωB97M(2)": 21.4, "CCSD(T)": 16.5}, {"member": "WOBr4 (X = Br)", "note": "The DFT code warned of the saddle in ωB97M-V (changed spin), so that method's value is less sure. Its own record has more doubts.", "ωB97M-V": 16.3, "PBE0-D3(BJ)": 27.0, "r²SCAN-D4": 28.1, "ωB97M(2)": 24.6, "CCSD(T)": 17.4}], "agreement": {"margin": 4.0, "all methods": {"on_each_member's_sign": {"agree": 3, "disagree": 0}, "on_each_pair's_order": {"agree": 2, "disagree": 0, "too_close_to_tell": 1}}, "PBE0-D3(BJ) against ωB97M-V": {"on_each_member's_sign": {"agree": 3, "disagree": 0}, "on_each_pair's_order": {"agree": 2, "disagree": 0, "too_close_to_tell": 1}, "mean_difference": 4.4, "mean_absolute_difference_as_percent_of_the_mean_size": 21.1, "mean_absolute_difference_in_changes_between_members_as_percent_of_their_mean_size": 35.8}, "r²SCAN-D4 against ωB97M-V": {"on_each_member's_sign": {"agree": 3, "disagree": 0}, "on_each_pair's_order": {"agree": 2, "disagree": 0, "too_close_to_tell": 1}, "mean_difference": 9.73, "mean_absolute_difference_as_percent_of_the_mean_size": 32.0, "mean_absolute_difference_in_changes_between_members_as_percent_of_their_mean_size": 8.1}, "ωB97M(2) against ωB97M-V": {"on_each_member's_sign": {"agree": 3, "disagree": 0}, "on_each_pair's_order": {"agree": 2, "disagree": 0, "too_close_to_tell": 1}, "mean_difference": 2.9, "mean_absolute_difference_as_percent_of_the_mean_size": 11.1, "mean_absolute_difference_in_changes_between_members_as_percent_of_their_mean_size": 23.5}, "CCSD(T) against ωB97M-V": {"on_each_member's_sign": {"agree": 3, "disagree": 0}, "on_each_pair's_order": {"agree": 2, "disagree": 0, "too_close_to_tell": 1}, "mean_difference": -1.83, "mean_absolute_difference_as_percent_of_the_mean_size": 8.4, "mean_absolute_difference_in_changes_between_members_as_percent_of_their_mean_size": 12.8}}}, {"quantity": "the saddle point's enthalpy over the separate reactants at 298 K, in kJ/mol", "methods_and_checks": ["Single points, in Gaussian bases, on PBE0-D3(BJ) structures, with shared vibrational and spin–orbit terms. CCSD(T) is in a triple-zeta basis, with MP2's correction to quadruple zeta. A member may never have been made. The check that follows covers only the members that are marked as within it. A check on 9 measured activation energies (of β-hydride elimination from alkyls of B, Al and Ga, and of the decay of SiH4, Si2H6 and GeH4) missed its marks, as only 5 gave a saddle in PBE0. With ωB97M-V added for such saddles, 9 of the same cases give one, and ωB97M-V is off by a mean of 10 kJ/mol (6.3%), and most on Si2H6, whose saddle lies under its products. Its changes between like molecules are 83% off, and too few are clear for a verdict. Any complex of the two reactants isn't calculated here. Where a Lewis acid meets a base such as NH3 or H2O, the barrier from their complex can be higher by 100 kJ/mol or more."], "members": [{"member": "WOF4 (X = F)", "ωB97M-V": 75.8, "PBE0-D3(BJ)": 72.0, "r²SCAN-D4": 72.6, "ωB97M(2)": 71.8, "CCSD(T)": 71.1}, {"member": "WOCl4 (X = Cl)", "ωB97M-V": 61.2, "PBE0-D3(BJ)": 54.5, "r²SCAN-D4": 51.1, "ωB97M(2)": 55.4, "CCSD(T)": 55.1}, {"member": "WOBr4 (X = Br)", "note": "PBE0-D3(BJ) gave no saddle here that could be followed down to both sides, so for this barrier the structures and vibrations of the saddle and the reactants are ωB97M-V's. The DFT code warned of the saddle in ωB97M-V (changed spin), so that method's value is less sure. The DFT code warned of the saddle in ωB97M(2) (changed spin), so that method's value is less sure. The DFT code warned of the saddle in r²SCAN-D4 (changed spin), so that method's value is less sure.", "ωB97M-V": 60.9, "PBE0-D3(BJ)": 53.0, "r²SCAN-D4": 45.4, "ωB97M(2)": 61.1, "CCSD(T)": 59.6}], "agreement": {"margin": 4.0, "all methods": {"on_each_member's_sign": {"agree": 3, "disagree": 0}, "on_each_pair's_order": {"agree": 2, "disagree": 1}}, "PBE0-D3(BJ) against ωB97M-V": {"on_each_member's_sign": {"agree": 3, "disagree": 0}, "on_each_pair's_order": {"agree": 2, "disagree": 0, "too_close_to_tell": 1}, "mean_difference": -6.13, "mean_absolute_difference_as_percent_of_the_mean_size": 9.3, "mean_absolute_difference_in_changes_between_members_as_percent_of_their_mean_size": 27.5}, "r²SCAN-D4 against ωB97M-V": {"on_each_member's_sign": {"agree": 3, "disagree": 0}, "on_each_pair's_order": {"agree": 2, "disagree": 0, "too_close_to_tell": 1}, "mean_difference": -9.6, "mean_absolute_difference_as_percent_of_the_mean_size": 14.6, "mean_absolute_difference_in_changes_between_members_as_percent_of_their_mean_size": 82.6}, "ωB97M(2) against ωB97M-V": {"on_each_member's_sign": {"agree": 3, "disagree": 0}, "on_each_pair's_order": {"agree": 2, "disagree": 0, "too_close_to_tell": 1}, "mean_difference": -3.2, "mean_absolute_difference_as_percent_of_the_mean_size": 5.1, "mean_absolute_difference_in_changes_between_members_as_percent_of_their_mean_size": 40.3}, "CCSD(T) against ωB97M-V": {"on_each_member's_sign": {"agree": 3, "disagree": 0}, "on_each_pair's_order": {"agree": 2, "disagree": 0, "too_close_to_tell": 1}, "mean_difference": -4.03, "mean_absolute_difference_as_percent_of_the_mean_size": 6.1, "mean_absolute_difference_in_changes_between_members_as_percent_of_their_mean_size": 32.2}}}]}